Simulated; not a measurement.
{"defect": "a vacancy of Si", "passivant": "H", "place": "3.4 Å into the Si from interface 1, the (001) interface of Si₀.₇₅Ge₀.₂₅ under Si", "stack": "Si₀.₇₅Ge₀.₂₅ on Si(001)", "series": ["H at one Si vacancy (at Si145, a vacancy of Si) in a stack of Si₀.₇₅Ge₀.₂₅ on Si(001), by the number of passivating atoms"], "model": "The clean cell has 240 atoms and is 12.2 × 12.2 Å in the plane. It repeats 17 Å of Si₀.₇₅Ge₀.₂₅ and 16 Å of Si, with no vacuum. The cell is a coherent (001) superlattice of 17 Å of Si₀.₇₅Ge₀.₂₅ and 16 Å of Si, with Si's r²SCAN lattice constant in the plane (a = 5.444 Å). The Si₀.₇₅Ge₀.₂₅ is compressed by 0.9%. The alloy is quasi-random, with nearly its mean composition in each plane, and its band edges are those of a small cell that was chosen to match larger random ones'. It was built from the ideal lattices, and r²SCAN relaxed its atoms and, with the alloy ordered, its period.", "method": "Plane-wave PAW DFT in our DFT code, with waves that fade out about a cutoff of 510 eV and end at 561, the one k-point (¼, ¼, ¼) and 0.01 eV of Gaussian smearing. The meta-GGA r²SCAN and the screened hybrid HSE06 each relaxed all the atoms, at a fixed lattice. The learned potential PET-MAD, which knows no charge, relaxed 64 starts of the bare defect and 44 with the passivant, and proposed their forms. Rough neutral single points, and then the relaxed states' orbitals, suggested which charges could be stable with the Fermi level between about -0.3 and 1.1 eV on HSE06's scale below. No charge past ±4 was tried, nor past ±2 in a cell that differs from the clean one only by an O atom or an added H. r²SCAN relaxed the likeliest forms, and any that were built by rule, with the charge +2, +1, 0, −1, −2, −3 or −4 when bare and +3, +2, +1, 0, −1, −2 or −3 with the passivant. In each charge that the bare defect or the passivated one held, it also relaxed any new form among the lowest two that another learned potential found from those forms and 32 or more distortions. For the bare and the passivated defect that search had two rounds, whose starts and forms are counted together, repeats included. The second had more and other distortions, and handed up to twice as many forms to r²SCAN. HSE06 relaxed the lowest of them, and further starts. Each charge's lowest state was then solved again with a free spin and a search for lower electronic states. A charge counts only if it stays at the defect, and its periodic images are removed by this study's own solution of Komsa and Pasquarello's model for layered dielectrics. The single points are only of the charges that HSE06 holds. So small a cell can't show a shallow level. A layer's band edges are calculated apart, in the same functional on a k-mesh, and lined up by the potential at its inner atoms. They are the bulk material's, and lack a thin layer's confinement, though a monolayer's are those of the lone sheet. A crystal's have r²SCAN's shift from spin–orbit coupling, which nothing else has, and a glass's lie in the tails of its bands. No energy has vibrations or temperature.", "known_errors": "Against 10 measured activation energies of H₂'s reaction with dangling bonds and of the H's loss, with zero-point terms, HSE06 was 0.35 eV off on average (16% of their size). That missed our marks, but beat predicting no change between like cases. The others' mean misses were: HISS 0.36 eV (17%), r²SCAN 0.39 eV (18%). At the Si and Ge of a channel, its barriers counted from H₂ in the gas were on average 0.33 eV too low (21%), and its energies to free an H atom 0.48 eV too high (18%). Some of the measured barriers count from H₂ dissolved in the oxide, which could move that first error by 0.1 eV (6%) either way. Those are all in Si, SiGe, SiC or SiO₂, and no other material's, passivant's or step's energy was checked. r²SCAN's anharmonic X–H stretches were on average 2.6% from 12 measured ones, some of them on free surfaces. That failed our check, as it did no better between like cases than predicting no change. Against 10 measured levels of dangling bonds at Si and SiC under SiO₂, HSE06 was 0.58 eV off on average (28% of the gap). That failed our check, as it did no better between like cases than predicting no change. On Si its +1/0 levels were on average 0.31 eV too low (28%), and its 0/−1 levels 0.13 eV too high (12%). On SiC those of a C adatom over a second-layer C, which may not be the measured centre, were 2.01 eV too high (62%). Against 46 measured levels of main-group defects in bulk crystals, placed in the middle of such stacks' channels, HSE06 gave a value for 43, and was 0.13 eV off on average (7% of the gap). That missed our marks, but beat predicting no change between like cases. Against 24 measured levels of transition metals placed likewise, HSE06 was 0.18 eV off on average (13% of the gap). That passed our check. Against 7 measured valence offsets of heterojunctions, HSE06 was 0.12 eV off on average (23% of their size). That missed our marks, but beat predicting no change between like cases. HSE06's isotropic hyperfine couplings were a median of 22% from 9 measured ones. That missed our marks, but beat predicting no change between like cases. This stack's HSE06 barrier for holes from Si₀.₇₅Ge₀.₂₅ into Si, as a mean over its interfaces, is 0.04 eV (21%) over the median of 4 laboratories' measurements. A 4×4 k-mesh moved r²SCAN's formation energies of seven defects by up to 0.03 eV (about 1%) in a stack on Si that is 12 Å wide, and a Si vacancy's by 0.18 eV (about 5%) in one of 11 Å. The search for forms had one round unless the method says two, and it can miss a lower one, above all in a glass. After one round, a harder search put some charge over 0.1 eV lower in r²SCAN in 18 of 70 random defects, by 0.55 eV on average (19% of those formation energies) and up to 1.3. After two, a third round did so in 8 of 50 others, by 0.47 eV on average (23% of those formation energies) and up to 1.0. A state with fewer than two unpaired electrons had our DFT code's light search for lower electronic states, and its standard one lowered none of 180 such states. In 139 defects, VASP's r²SCAN levels on the same structures differed by 0.02 eV on average (0.8% of the first layer's HSE06 gap). In 73 cases drawn at random, a wider search from another seed found a passivated form over 0.1 eV lower in r²SCAN for 21, by up to 3.44 eV (74% of its binding energy). In 69 cases, VASP's r²SCAN binding energy on the same structures differed by 0.03 eV on average (0.5%).", "notes": ["The lone interstitial: In HSE06's charge +1 it brings the new bonds Si188–H241 and Si199–H241. In HSE06's charge −1 it brings the new bond Si199–H241.", "At a level outside the gap of Si₀.₇₅Ge₀.₂₅, one of the two charges would in time give its carrier to those bands. It stays at the defect here, since this thin cell's gap is wider or its own atoms hold it.", "Bare: In r²SCAN charge 0 lies 0.11 eV lower, by its relaxation alone, once the defect has moved to a site nearby, which isn't counted here.", "With the passivant: In r²SCAN charge −1 has another spin than in HSE06."], "conventions": "Edges, levels and orbitals count from each functional's own valence edge of Si₀.₇₅Ge₀.₂₅, where that layer comes nearest to the bare defect, though a lone interstitial inside that layer counts from the edge at its own place. A built-in field makes that edge vary with depth, which moves any energy that changes the charge. A binding energy is what it takes to remove the passivant, and a reaction energy is negative where passivation gives energy off. An energy at an edge or at mid-gap has the Fermi level there in Si₀.₇₅Ge₀.₂₅, and each defect in its lowest held charge. Atoms keep their numbers in the clean stack, added ones follow those, and z runs across the layers. Each near atom is at its periodic image nearest the defect, so a bond may cross the cell's edge. An IAO charge is an atom's charge in our DFT code's intrinsic atomic orbitals.", "band_edges_eV": {"HSE06": {"Si₀.₇₅Ge₀.₂₅": {"valence": 0.0, "conduction": 0.91}, "Si": {"valence": -0.26, "conduction": 0.86}}, "HISS": {"Si₀.₇₅Ge₀.₂₅": {"valence": 0.0, "conduction": 1.17}, "Si": {"valence": -0.28, "conduction": 1.12}}, "TASK": {"Si₀.₇₅Ge₀.₂₅": {"valence": 0.0, "conduction": 0.83}, "Si": {"valence": -0.25, "conduction": 0.75}}, "r²SCAN": {"Si₀.₇₅Ge₀.₂₅": {"valence": 0.0, "conduction": 0.57}, "Si": {"valence": -0.24, "conduction": 0.52}}, "G₀W₀ from HSE06, in the bulk crystal, on HSE06's scale, with no like correction to the defect's levels": {"known_error": "G₀W₀'s edges aren't shown to be better than the hybrids'. It has no vertex terms or vibrations, its gap of Si is 1.41 eV, or 26% over the 1.12 measured at room temperature, and a start from r²SCAN made seven crystals' gaps 6 to 15% narrower.", "Si₀.₇₅Ge₀.₂₅": {"valence": -0.55, "conduction": 0.62}, "Si": {"valence": -0.81, "conduction": 0.6}}}, "binding_energy_eV": {"against a free H atom": {"with both in charge +1": {"HSE06": 3.08, "HISS": 3.17, "r²SCAN": 3.09}, "with both in charge 0": {"HSE06": 3.06, "HISS": 3.38, "r²SCAN": 3.1}, "with both in charge −1": {"HSE06": 3.0, "HISS": 3.13, "r²SCAN": 3.05}, "with both in charge −2": {"HSE06": 2.66, "HISS": 2.93, "r²SCAN": 2.73}, "at the valence edge": {"HSE06": 3.06, "HISS": 3.18, "r²SCAN": 3.1}, "at mid-gap": {"HSE06": 3.06, "HISS": 3.38, "r²SCAN": 3.08}, "at the conduction edge": {"HSE06": 2.7, "HISS": 2.93, "r²SCAN": 2.88}}, "against interstitial H, as found at one place 6.8 Å into the Si": {"at the valence edge, where HSE06 gives that the charge +1": {"HSE06": 1.93, "r²SCAN": 2.08}, "at mid-gap, where HSE06 gives that the charge +1": {"HSE06": 2.39, "r²SCAN": 2.35}, "at the conduction edge, where HSE06 gives that the charge −1": {"HSE06": 1.69, "r²SCAN": 1.9}}}, "reaction_energy_at_mid-gap_eV": {"exchanging atoms with H₂ molecules": {"HSE06": -0.8, "HISS": -1.12, "r²SCAN": -0.75}}, "effect on the gap of Si₀.₇₅Ge₀.₂₅": {"bare, it has a deep level in the gap; with the passivant, it has a deep level in the gap": ["HSE06", "HISS", "TASK", "r²SCAN"]}, "lowest_held_charges_as_the_Fermi_level_rises_through_that_gap": {"bare": {"HSE06": ["0", "−1", "−2"], "HISS": ["+1", "0", "−1", "−2"], "TASK": ["0", "−1", "−2"], "r²SCAN": ["0", "−1", "−2"]}, "passivated": {"HSE06": ["0", "−1"], "HISS": ["0", "−1", "−2"], "TASK": ["0", "−1"], "r²SCAN": ["0", "−1"]}}, "charge_transition_levels_eV": {"bare": {"+2/+1": {"HSE06": -0.16, "HISS": -0.09, "TASK": -0.32, "r²SCAN": -0.26}, "+1/0": {"HSE06": -0.1, "HISS": 0.2, "TASK": -0.24, "r²SCAN": -0.16}, "0/−1": {"HSE06": 0.47, "HISS": 0.61, "TASK": 0.36, "r²SCAN": 0.27}, "−1/−2": {"HSE06": 0.61, "HISS": 0.93, "TASK": 0.42, "r²SCAN": 0.4}}, "passivated": {"+1/0": {"HSE06": -0.09, "HISS": -0.01, "TASK": -0.2, "r²SCAN": -0.17}, "0/−1": {"HSE06": 0.53, "HISS": 0.86, "TASK": 0.39, "r²SCAN": 0.31}, "−1/−2": {"HSE06": 0.95, "HISS": 1.13, "TASK": 0.94, "r²SCAN": 0.72}}}, "agreement_of_the_functionals": {"spread_of_the_binding_energy_at_mid-gap": "0.32 eV, or 10% of HSE06's binding energy", "all_give_the_reaction_with_the_elements_one_sign": true}, "bare_at_mid-gap_in_HSE06": [{"charge": "0", "net_spin_moment_mu_B": 0, "atoms": [{"atom": "Si135", "bonds_angstrom": {"Si147": 2.358, "Si128": 2.362, "Si124": 2.501}, "bond_angles_degrees": [99.1, 100.5, 107.5], "iao_charge": -0.02, "iao_charge_in_the_clean_stack": 0.0}, {"atom": "Si160", "bonds_angstrom": {"Si170": 2.355, "Si149": 2.356, "Si164": 2.492}, "bond_angles_degrees": [100.0, 100.1, 107.6], "iao_charge": -0.03, "iao_charge_in_the_clean_stack": 0.0}, {"atom": "Si155", "bonds_angstrom": {"Si168": 2.355, "Si148": 2.357, "Si165": 2.493}, "bond_angles_degrees": [99.9, 100.1, 107.5], "iao_charge": -0.03, "iao_charge_in_the_clean_stack": 0.0}, {"atom": "Si140", "bonds_angstrom": {"Si150": 2.354, "Si130": 2.355, "Si125": 2.508}, "bond_angles_degrees": [100.1, 101.2, 106.8], "iao_charge": -0.02, "iao_charge_in_the_clean_stack": 0.0}], "distances_across_the_defect_angstrom": {"Si135–Si155": 2.97, "Si160–Si140": 2.99, "Si135–Si160": 3.52, "Si135–Si140": 3.52, "Si155–Si140": 3.53, "Si160–Si155": 3.55}, "largest_move_of_a_host_atom_angstrom": {"within 5 Å": 0.45, "beyond": 0.17}, "localised_orbitals": [{"eV": 0.7, "spin": "both", "filling": 0.0, "share_on_the_near_atoms": 0.63, "largest_shares": {"Si140": 0.14, "Si160": 0.13, "Si135": 0.06, "Si155": 0.06}}, {"eV": 0.74, "spin": "both", "filling": 0.0, "share_on_the_near_atoms": 0.62, "largest_shares": {"Si135": 0.14, "Si155": 0.13, "Si140": 0.06, "Si160": 0.05}}], "included_correction_for_periodic_images_eV": 0.0}], "passivated_in_HSE06": [{"charge": "+1", "net_spin_moment_mu_B": 0, "atoms": [{"atom": "H241", "bonds_angstrom": {"Si160": 1.481}, "iao_charge": -0.09}, {"atom": "Si135", "bonds_angstrom": {"Si128": 2.33, "Si124": 2.373, "Si147": 2.379}, "bond_angles_degrees": [104.8, 110.1, 110.3], "iao_charge": 0.01, "iao_charge_in_the_clean_stack": 0.0}, {"atom": "Si160", "bonds_angstrom": {"H241": 1.481, "Si149": 2.337, "Si170": 2.339, "Si164": 2.341}, "bond_angles_degrees": [106.5, 106.9, 106.9, 111.6, 112.0, 112.4], "iao_charge": 0.08, "iao_charge_in_the_clean_stack": 0.0}, {"atom": "Si155", "bonds_angstrom": {"Si148": 2.327, "Si168": 2.375, "Si165": 2.378}, "bond_angles_degrees": [106.6, 110.7, 111.4], "iao_charge": 0.03, "iao_charge_in_the_clean_stack": 0.0}, {"atom": "Si140", "bonds_angstrom": {"Si125": 2.335, "Si130": 2.371, "Si150": 2.375}, "bond_angles_degrees": [104.6, 111.4, 111.5], "iao_charge": 0.03, "iao_charge_in_the_clean_stack": 0.0}], "distances_across_the_defect_angstrom": {"Si135–Si155": 3.65, "Si135–Si140": 3.66, "Si155–Si140": 3.69, "Si135–Si160": 4.01, "Si160–Si155": 4.02, "Si160–Si140": 4.03}, "new_bonds_angstrom": {"Si160–H241": 1.48}, "largest_move_of_a_host_atom_angstrom": {"within 5 Å": 0.18, "beyond": 0.07}, "localised_orbitals": [{"eV": 0.22, "spin": "both", "filling": 0.0, "share_on_the_near_atoms": 0.64, "largest_shares": {"Si140": 0.22, "Si155": 0.14, "Si135": 0.05, "Si130": 0.04}}, {"eV": 0.27, "spin": "both", "filling": 0.0, "share_on_the_near_atoms": 0.64, "largest_shares": {"Si135": 0.21, "Si155": 0.14, "Si140": 0.06, "Si124": 0.04}}], "included_correction_for_periodic_images_eV": 0.04}, {"charge": "0", "net_spin_moment_mu_B": 1, "atoms": [{"atom": "H241", "bonds_angstrom": {"Si160": 1.487}, "iao_charge": -0.09}, {"atom": "Si135", "bonds_angstrom": {"Si128": 2.36, "Si147": 2.379, "Si124": 2.49}, "bond_angles_degrees": [98.1, 100.7, 108.5], "iao_charge": 0.0, "iao_charge_in_the_clean_stack": 0.0}, {"atom": "Si160", "bonds_angstrom": {"H241": 1.487, "Si170": 2.329, "Si149": 2.331, "Si164": 2.347}, "bond_angles_degrees": [105.1, 105.3, 109.7, 111.8, 112.2, 112.2], "iao_charge": 0.08, "iao_charge_in_the_clean_stack": 0.0}, {"atom": "Si155", "bonds_angstrom": {"Si148": 2.358, "Si168": 2.378, "Si165": 2.494}, "bond_angles_degrees": [99.1, 100.6, 108.4], "iao_charge": 0.0, "iao_charge_in_the_clean_stack": 0.0}, {"atom": "Si140", "bonds_angstrom": {"Si150": 2.336, "Si130": 2.337, "Si125": 2.343}, "bond_angles_degrees": [107.4, 112.2, 112.7], "iao_charge": -0.06, "iao_charge_in_the_clean_stack": 0.0}], "distances_across_the_defect_angstrom": {"Si135–Si155": 2.92, "Si155–Si140": 3.7, "Si135–Si140": 3.7, "Si135–Si160": 3.85, "Si160–Si155": 3.86, "Si160–Si140": 4.08}, "new_bonds_angstrom": {"Si160–H241": 1.49}, "largest_move_of_a_host_atom_angstrom": {"within 5 Å": 0.47, "beyond": 0.19}, "hirshfeld_spins": {"Si140": 0.47}, "hyperfine_couplings_MHz": [{"atom": "Si140", "isotope": "Si-29", "isotropic": -287.9, "principal_values": [-409.1, -227.6, -227.0]}, {"atom": "Si112", "isotope": "Si-29", "isotropic": -30.8, "principal_values": [-40.9, -26.2, -25.2]}, {"atom": "Si133", "isotope": "Si-29", "isotropic": -30.4, "principal_values": [-40.1, -26.0, -25.0]}, {"atom": "Si155", "isotope": "Si-29", "isotropic": -31.2, "principal_values": [-35.1, -30.1, -28.4]}], "localised_orbitals": [{"eV": -0.22, "spin": "up", "filling": 1.0, "share_on_the_near_atoms": 0.48, "largest_shares": {"Si140": 0.21, "Si112": 0.03, "Si116": 0.03, "Si130": 0.03}}, {"eV": 0.8, "spin": "up", "filling": 0.0, "share_on_the_near_atoms": 0.61, "largest_shares": {"Si135": 0.17, "Si155": 0.16, "Si124": 0.06, "Si165": 0.06}}, {"eV": 0.82, "spin": "down", "filling": 0.0, "share_on_the_near_atoms": 0.61, "largest_shares": {"Si155": 0.16, "Si135": 0.14, "Si124": 0.06, "Si165": 0.05}}, {"eV": 0.86, "spin": "down", "filling": 0.0, "share_on_the_near_atoms": 0.62, "largest_shares": {"Si140": 0.29, "Si135": 0.05}}], "included_correction_for_periodic_images_eV": 0.0, "near_atoms_angstrom": {"H241": [0.19, -0.41, 0.28], "Si160": [0.49, -1.56, 1.18], "Si135": [-1.89, 0.15, -1.34], "Si155": [-0.97, 1.99, 0.73], "Si140": [1.67, 1.09, -1.69], "Si170": [2.28, -0.87, 2.49], "Si149": [1.08, -3.31, -0.25], "Si164": [-1.41, -2.08, 2.46], "Si124": [-1.35, -1.81, -2.77], "Si165": [0.91, 2.66, 2.23], "Si130": [2.3, -0.77, -2.96], "Si150": [3.46, 1.61, -0.28], "Si147": [-3.8, -0.75, -0.24], "Si168": [-2.63, 1.58, 2.38], "Si152": [4.05, -0.22, 1.09], "Si132": [2.89, -2.62, -1.61], "Si128": [-2.61, 1.7, -2.96], "Si148": [-1.44, 4.04, -0.32], "Si125": [1.03, 2.91, -3.02]}}, {"charge": "−1", "net_spin_moment_mu_B": 0, "atoms": [{"atom": "H241", "bonds_angstrom": {"Si160": 1.488}, "iao_charge": -0.08}, {"atom": "Si135", "bonds_angstrom": {"Si128": 2.383, "Si147": 2.495, "Si124": 2.517}, "bond_angles_degrees": [91.8, 98.3, 99.6], "iao_charge": 0.07, "iao_charge_in_the_clean_stack": 0.0}, {"atom": "Si160", "bonds_angstrom": {"H241": 1.488, "Si170": 2.327, "Si149": 2.338, "Si164": 2.342}, "bond_angles_degrees": [103.5, 107.2, 107.9, 111.4, 112.9, 113.2], "iao_charge": 0.09, "iao_charge_in_the_clean_stack": 0.0}, {"atom": "Si155", "bonds_angstrom": {"Si168": 2.35, "Si148": 2.359, "Si165": 2.471}, "bond_angles_degrees": [100.3, 100.4, 108.6], "iao_charge": -0.07, "iao_charge_in_the_clean_stack": 0.0}, {"atom": "Si140", "bonds_angstrom": {"Si130": 2.343, "Si125": 2.364, "Si150": 2.43}, "bond_angles_degrees": [98.4, 101.2, 108.8], "iao_charge": -0.16, "iao_charge_in_the_clean_stack": 0.0}], "distances_across_the_defect_angstrom": {"Si135–Si155": 2.83, "Si135–Si140": 2.99, "Si155–Si140": 3.58, "Si135–Si160": 3.71, "Si160–Si155": 3.88, "Si160–Si140": 3.9}, "new_bonds_angstrom": {"Si160–H241": 1.49}, "largest_move_of_a_host_atom_angstrom": {"within 5 Å": 0.69, "beyond": 0.2}, "localised_orbitals": [{"eV": 0.24, "spin": "both", "filling": 1.0, "share_on_the_near_atoms": 0.59, "largest_shares": {"Si140": 0.17, "Si155": 0.1, "Si147": 0.05, "Si124": 0.04}}, {"eV": 1.17, "spin": "both", "filling": 0.0, "share_on_the_near_atoms": 0.48, "largest_shares": {"Si135": 0.11, "Si155": 0.08, "Si140": 0.05, "Si124": 0.04}}], "included_correction_for_periodic_images_eV": 0.04}, {"charge": "−2", "net_spin_moment_mu_B": 1, "atoms": [{"atom": "H241", "bonds_angstrom": {"Si160": 1.489}, "iao_charge": -0.06}, {"atom": "Si135", "bonds_angstrom": {"Si128": 2.364, "Si147": 2.381, "Si124": 2.43}, "bond_angles_degrees": [99.1, 101.0, 104.7], "iao_charge": -0.07, "iao_charge_in_the_clean_stack": 0.0}, {"atom": "Si160", "bonds_angstrom": {"H241": 1.489, "Si170": 2.336, "Si149": 2.337, "Si164": 2.343}, "bond_angles_degrees": [105.5, 106.6, 108.4, 111.4, 112.1, 112.4], "iao_charge": 0.09, "iao_charge_in_the_clean_stack": 0.0}, {"atom": "Si155", "bonds_angstrom": {"Si148": 2.361, "Si168": 2.37, "Si165": 2.431}, "bond_angles_degrees": [100.0, 100.1, 104.9], "iao_charge": -0.11, "iao_charge_in_the_clean_stack": 0.0}, {"atom": "Si140", "bonds_angstrom": {"Si130": 2.357, "Si125": 2.363, "Si150": 2.37}, "bond_angles_degrees": [99.1, 102.5, 104.1], "iao_charge": -0.26, "iao_charge_in_the_clean_stack": 0.0}], "distances_across_the_defect_angstrom": {"Si135–Si155": 3.08, "Si135–Si140": 3.36, "Si155–Si140": 3.4, "Si135–Si160": 3.76, "Si160–Si155": 3.77, "Si160–Si140": 3.8}, "new_bonds_angstrom": {"Si160–H241": 1.49}, "largest_move_of_a_host_atom_angstrom": {"within 5 Å": 0.39, "beyond": 0.13}, "hirshfeld_spins": {"Si135": 0.23, "Si155": 0.19, "Si165": 0.06, "Si124": 0.06}, "hyperfine_couplings_MHz": [{"atom": "Si135", "isotope": "Si-29", "isotropic": -518.0, "principal_values": [-565.7, -496.4, -491.8]}, {"atom": "Si155", "isotope": "Si-29", "isotropic": -415.0, "principal_values": [-451.0, -399.8, -394.1]}, {"atom": "Si165", "isotope": "Si-29", "isotropic": -71.7, "principal_values": [-83.7, -67.1, -64.1]}, {"atom": "Si124", "isotope": "Si-29", "isotropic": -66.5, "principal_values": [-77.5, -62.6, -59.5]}], "localised_orbitals": [{"eV": 0.66, "spin": "up", "filling": 1.0, "share_on_the_near_atoms": 0.64, "largest_shares": {"Si140": 0.24, "Si155": 0.09, "Si130": 0.05, "Si168": 0.04}}, {"eV": 0.74, "spin": "down", "filling": 1.0, "share_on_the_near_atoms": 0.65, "largest_shares": {"Si140": 0.24, "Si155": 0.08, "Si130": 0.05, "Si135": 0.05}}, {"eV": 0.76, "spin": "up", "filling": 1.0, "share_on_the_near_atoms": 0.63, "largest_shares": {"Si135": 0.18, "Si155": 0.13, "Si165": 0.06, "Si124": 0.05}}], "included_correction_for_periodic_images_eV": 0.17}], "hydrogen's_vibrations_in_r²SCAN": {"charge": "0", "stretches_with_only_that_bond's_atoms_moving_per_cm": [{"bond": "Si160–H241", "length_angstrom": 1.484, "with_H": {"harmonic": 2169, "anharmonic_fundamental": 2077}, "with_D": {"harmonic": 1561, "anharmonic_fundamental": 1514}}], "harmonic_modes_of_its_H_with_all_other_atoms_held_per_cm": [553, 576, 2136], "their_zero_point_energy_eV": {"H": 0.202, "D": 0.143}}, "higher_forms_with_the_passivant": {"charge +1": {"r²SCAN": [{"eV_higher": 0.04, "net_spin_moment_mu_B": 0, "new_bonds_angstrom": {"Si135–H241": 1.48}}]}, "charge 0": {"r²SCAN": [{"eV_higher": 0.05, "net_spin_moment_mu_B": 1, "new_bonds_angstrom": {"Si135–H241": 1.48}}]}, "charge −1": {"HSE06": [{"eV_higher": 0.02, "net_spin_moment_mu_B": 2, "new_bonds_angstrom": {"Si160–H241": 1.48}}], "r²SCAN": [{"eV_higher": 0.02, "net_spin_moment_mu_B": 0, "new_bonds_angstrom": {"Si160–H241": 1.48}}, {"eV_higher": 0.06, "net_spin_moment_mu_B": 0, "new_bonds_angstrom": {"Si140–H241": 1.48}}]}}, "charges_tried_and_not_held_with_the_passivant": {"HSE06": {"−3": "an electron lay in the stack's own empty states, wholly or in part", "−4": "an electron lay in the stack's own empty states, wholly or in part"}, "r²SCAN": {"+3": "a hole lay in the stack's own filled states, wholly or in part", "+2": "a hole lay in the stack's own filled states, wholly or in part", "−3": "an electron lay in the stack's own empty states, wholly or in part"}}, "run_times": ["r²SCAN relaxation in our DFT code, 132 runs (239 to 241 atoms): 38 to 1,986 s each on 16 vCPUs (AMD EPYC, AMD EPYC 9755, Intel Xeon, Intel Xeon 6975P-C).", "search of the defect's forms with the learned potential PET-MAD, 6 runs (239 to 241 atoms): 155 to 493 s each on 16 vCPUs (AMD EPYC, Intel Xeon).", "r²SCAN single point with a search for lower states in our DFT code, 13 runs (239 to 241 atoms): 111 to 897 s each on 16 vCPUs (AMD EPYC, Intel Xeon).", "r²SCAN rough single points on the proposed forms in our DFT code, 14 runs (239 to 241 atoms): 46 to 411 s each on 16 vCPUs (AMD EPYC, AMD EPYC 9755, Intel Xeon).", "relaxations with a learned potential, and not DFT, 24 runs (239 to 241 atoms): 4 to 13 s each on one shared H100.", "HSE06 relaxation in our DFT code, 9 runs (239 to 240 atoms): 13 to 41 s each on one H200.", "HSE06 single point with a search for lower states in our DFT code, 9 runs (239 to 241 atoms): 33 to 47 s each on one H200.", "HISS single point with a search for lower states in our DFT code, 6 runs (239 to 240 atoms): 48 to 101 s each on one H200.", "TASK single point with a search for lower states in our DFT code, 6 runs (239 to 240 atoms): 140 to 514 s each on 16 vCPUs (AMD EPYC, Intel Xeon).", "HSE06 relaxation in our DFT code, 5 runs (240 to 241 atoms): 200 to 969 s each on 16 vCPUs (AMD EPYC, Intel Xeon 6975P-C, Intel Xeon Platinum 8488C).", "HSE06 relaxation in our DFT code, 6 runs (240 to 241 atoms): 370 to 1,433 s each on 32 vCPUs (AMD EPYC, Intel Xeon).", "HSE06 single point with a search for lower states in our DFT code, 5 runs (240 atoms): 628 to 1,293 s each on 32 vCPUs (AMD EPYC, Intel Xeon).", "HISS single point with a search for lower states in our DFT code, 4 runs (240 atoms): 53 to 67 s each on one H100.", "TASK single point with a search for lower states in our DFT code, 4 runs (240 atoms): 14 to 15 s each on one H100.", "r²SCAN displacements of hydrogen in our DFT code (240 atoms): 1,411 s on 16 vCPUs (Intel Xeon)."]}